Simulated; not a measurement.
{"formula": "Mn5Ru", "space_group": "C2/m", "property": "electric field gradients and quadrupole couplings", "method": {"name": "r²SCAN", "program": "dft", "known_error": "In our tests on 74 crystals, none a known magnet or with a U, 83 quadrupole couplings lay typically 10% from the measured ones, but small ones can be far off, and in four salts with nearly degenerate d orbitals Fe's Mössbauer splittings were mostly 1.6 to 3 times too large."}, "notes": ["The gradients are for atoms at rest. Vzz is the tensor's principal value of largest size. A coupling is the size of eQVzz/h, for the isotope's tabulated quadrupole moment Q (Stone, IAEA, INDC(NDS)-0833, 2021). A site's number counts its element's sites in the structure's order.", "The gradients are those of the magnetic state, whose order, uneven filling of the orbitals or slight distortion can give a site a gradient or an asymmetry that the structure's symmetry forbids. Where it makes a site's atoms differ, the largest is given. An NQR line leaves out the hyperfine field of that order, which would split it.", "The remaining notes are on the crystal's structure and ground state.", "r²SCAN can give a metal moments that are too large, or that the real one lacks, and can choose the wrong order.", "r²SCAN's large moments on Mn made several metals' volumes over 5% too large in our tests."], "caution": "Some of these results are doubtful; see the notes after them.", "values": {"sites": {"Mn1": {"Vzz_1e21_V_per_m2": -2.19, "asymmetry": 0.53, "Vzz_axis": "towards a neighbouring Ru", "isotope": "55Mn", "quadrupole_coupling_size_MHz": 17.5, "highest_NQR_line_MHz": 4.99}, "Mn2": {"Vzz_1e21_V_per_m2": -1.68, "asymmetry": 0.99, "isotope": "55Mn", "quadrupole_coupling_size_MHz": 13.4, "highest_NQR_line_MHz": 3.55}, "Mn3": {"Vzz_1e21_V_per_m2": 2.44, "asymmetry": 0.3, "Vzz_axis": "at 41° to its shortest bond (to Mn)", "isotope": "55Mn", "quadrupole_coupling_size_MHz": 19.5, "highest_NQR_line_MHz": 5.74}, "Ru": {"Vzz_1e21_V_per_m2": 1.98, "asymmetry": 0.5, "isotope": "101Ru", "quadrupole_coupling_size_MHz": 22.0, "highest_NQR_line_MHz": 6.32}}}, "structure": {"cell": {"a": 8.964, "b": 3.488, "c": 5.706, "beta": 108.51}, "sites": [["Mn", "2a", 0, 0, 0], ["Mn", "4i", 0.3273, 0, 0.6623], ["Mn", "4i", 0.3374, 0, 0.1696], ["Ru", "2c", 0, 0, 0.5]], "relaxed_in": "r²SCAN", "starting_structure": "a calculated one from the Alexandria database"}, "ground_state": {"method": "r²SCAN", "program": "dft", "energy_above_hull_meV_per_atom": 6, "magnetic_order": "antiferromagnetic"}, "notes_on_the_results": {"notes": ["By Löwdin's projections, Mn1's d orbitals hold 5.55 electrons, and dxy + dx²−y² − (dxz + dyz)/2 − dz² is +0.04, with z along the axis of Vzz; Mn2's d orbitals hold 5.58 electrons, and dxy + dx²−y² − (dxz + dyz)/2 − dz² is +0.01, with z along the axis of Vzz; Mn3's d orbitals hold 5.60 electrons, and dxy + dx²−y² − (dxz + dyz)/2 − dz² is +0.01, with z along the axis of Vzz. These counts move charge from anions to cations, so they compare only between sites with like neighbours, and to about 0.03 electron. A positive imbalance makes Vzz more positive, but uneven p orbitals, which aren't counted, often outweigh it.", "At Ru, a coarser mesh of k-points may change the gradient by up to a quarter, or by 0.04 × 10²¹ V/m² where it is small.", "Where the asymmetry is near 1, Vzz's sign and axis say little.", "The remaining notes are on the crystal's structure and ground state.", "The crystal's relaxation moved far from the starting structure.", "The crystal's relaxation began in space group Cm with 6 atoms in the primitive cell, and ended within 0.03 Å of the higher symmetry of space group C2/m."]}, "run_times": {"this_property": ["r²SCAN single point with electric field gradients, 2 runs (12 atoms, spin-polarised): 1.7 min (1,080 k-points) and 1.9 min (480 k-points) on 16 vCPUs (Intel Xeon).", "r²SCAN single point (12 atoms, 480 k-points, spin-polarised): 62 s on 16 vCPUs (AMD EPYC).", "Together these used 73 vCPU-minutes."]}}